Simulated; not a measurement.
{"formula": "HfTiTe3", "space_group": "P2_1/m", "property": "magnetic ground state among collinear orders", "method": {"name": "r²SCAN+rVV10", "program": "dft", "known_error": "On metals with no moment on V to Ni or in an f shell in our tests, it told rightly whether a magnet has a net moment or is an antiferromagnet in 4 of 7, gave moments to 7 of 18 that have no magnetic order, and made weak magnets' moments several times too large. Its competing phases and elements may have used any of our builds. Put on one zero, their energies agreed within 0.13 meV per atom in nine of ten, but about one magnetic run in fifty ended in another state."}, "notes": ["The moments are spins alone, and a site's is that within a sphere whose radius is about 0.4 of its atom's shortest bond.", "A label such as Te2 counts that element's sites, in the structure's order.", "The values with spin–orbit coupling rest on a further run, with no atom moved and the spins started along c. All the others leave it out.", "r²SCAN+rVV10 can give a metal moments that are too large, or that the real one lacks, and can choose the wrong order."], "caution": "Some of these results are doubtful; see the notes after them.", "values": {"magnetic_order": "antiferromagnetic", "kind_of_order_is_decided_in_this_method": false, "net_moment_μB_per_formula_unit": 0.0, "site_moments_μB": {"Ti": [0.86, -0.86], "Te2": [0.06, -0.06]}, "with_spin_orbit": {"sizes_of_spin_moments_μB": {"Ti": 0.87}}, "without_it_on_the_same_k_points": {"sizes_of_spin_moments_μB": {"Ti": 0.86}}, "list_of_orders": [{"order": "the ground state's order (spins opposed in none of the Ti–Ti pairs at 3.46 Å, all at 6.87 Å and none at 8.02 Å)", "energy_meV_per_magnetic_atom": -6.7}, {"order": "spins opposed in none of the Ti–Ti pairs at 3.46 Å, all at 6.87 Å and all at 8.02 Å", "energy_meV_per_magnetic_atom": -4.3}, {"order": "parallel spins", "energy_meV_per_magnetic_atom": 0}, {"order": "spins opposed in none of the Ti–Ti pairs at 3.46 Å, none at 6.87 Å and all at 8.02 Å", "energy_meV_per_magnetic_atom": 1.9}, {"order": "spins opposed in all of the Ti–Ti pairs at 3.46 Å, none at 6.87 Å and all at 8.02 Å (0.4 μB on Ti)", "energy_meV_per_magnetic_atom": 74}]}, "structure": {"cell": {"a": 7.004, "b": 3.907, "c": 9.968, "beta": 104}, "sites": [["Hf", "2e", 0.2249, 0.25, 0.0012], ["Ti", "2e", 0.3792, 0.25, 0.3595], ["Te", "2e", 0.5167, 0.25, 0.8274], ["Te", "2e", 0.7618, 0.25, 0.497], ["Te", "2e", 0.9801, 0.25, 0.19]], "relaxed_in": "r²SCAN+rVV10", "starting_structure": "a calculated one from the Alexandria database"}, "ground_state": {"method": "r²SCAN+rVV10", "program": "dft", "energy_above_hull_meV_per_atom": 31}, "notes_on_the_results": {"notes": ["By their coarse meshes of k-points, the list's energies can be several meV off.", "The magnetic order is undecided, since the lowest states are too close to rank with confidence. One of them has a net moment of 1.1 μB per formula unit, and the values are for another. Spins are parallel out to 6.54 Å, and opposed in all of the Ti–Ti pairs at 6.86 Å and in all at 7.00 Å. The spins form (100) layers 1.6 to 5.2 Å apart, two up and two down.", "This is the lowest state found from 12 collinear starts. The list's distances and energies, per Ti, are from rougher runs with fewer k-points, on the structure relaxed from parallel spins. With the two compared states relaxed and with the full k-points, this state lies 1.9 meV per Ti below parallel spins. The list leaves out further states, from +31 up."]}}